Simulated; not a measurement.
{"formula": "CdSiAsP", "space_group": "I2_12_12_1", "property": "point defect", "of": {"defect": "interstitial H"}, "method": {"name": "HSE06 supercell at one k-point, with the atoms held where r²SCAN left them after a search in PBEsol, and corrected for its size", "program": "VASP 6.6.1, with our DFT code for the band gap and the permittivities, and pydefect 0.10.1 for the correction", "known_error": "Hydrogen's levels were 0.09 eV from measured ones on average in eight semiconductors."}, "notes": ["Charges from +1 to −1 were calculated, in a supercell of 48 atoms whose images lie 10.7 Å apart. There, at one mean-value k-point, away from Γ, VASP relaxed eleven defect structures with PBEsol, and then, with r²SCAN, the best at each charge that the defect held. A relaxation stops, often at its first step in the second functional, once it is predicted to gain under 4 meV more in the first or 8 meV in the second, and that gain is counted. One that runs out of steps may have up to 50 meV left. The size correction (after Kumagai and Oba) uses a static permittivity of 12.6 to 13.2 by axis.", "Only its likeliest places were calculated, so a lower one may have been missed. Only the nearest neighbours are listed, so longer bonds may be left out.", "The remaining notes are on the crystal's structure and ground state.", "The gap in r²SCAN is typically 20 to 30% too narrow, by our tests."], "values": {"host_band_gap_eV": 1.85, "stable_charges": [1, -1], "transition_levels": [{"charges": "+1/-1", "above_valence_band_eV": 1.24, "below_conduction_band_eV": 0.6}]}, "structure": {"cell": {"a": 5.766, "b": 5.846, "c": 10.705}, "sites": [["Cd", "4c", 0, 0.25, 0.1173], ["Si", "4c", 0, 0.25, 0.6208], ["As", "4a", 0.2884, 0, 0.25], ["P", "4b", 0.25, 0.5485, 0]], "relaxed_in": "r²SCAN", "starting_structure": "a calculated one, made by putting other elements into a structure from the Materials Project or the Crystallography Open Database and relaxing it with the learned potential PET-OMat"}, "ground_state": {"method": "r²SCAN", "program": "our DFT code", "energy_above_hull_meV_per_atom": 6, "magnetic_order": "none"}, "notes_on_the_results": {"notes": ["VASP then ran HSE06 on three of the defect's structures and on the perfect cell, with the atoms held. Those are the states that were stable in r²SCAN or might become so, and the hybrid hasn't tested any other charge. The valence-band top is the perfect cell's highest level, moved by r²SCAN's step from its k-point to the true top, and the gap of 1.8 eV is HSE06's by our DFT code.", "As the Fermi level rises through the gap, the defect's charge goes from +1 to −1. (+1/−1) lies 1.24 eV above the valence-band top and 0.60 eV below the conduction-band bottom. It takes more than one electron at once (negative U), and there the charge 0 lies 0.58 eV higher by a hydrogen-like estimate.", "Counting from the valence-band top, the study from r²SCAN's energies, in the same gap, has (+1/−1) at 1.17 eV.", "At a charge of +1, it has 1 P at 1.42 Å. At a charge of −1, it has 1 Si at 1.53 Å."]}, "run_times": {"this_property": ["Our DFT code, r²SCAN single point (8 atoms, 72 k-points): 8 s on 4 vCPUs (AMD EPYC).", "Our DFT code, HSE06 single point with band energies (8 atoms, 75 k-points, bands at 5 k-points): 75 s on 16 vCPUs (AMD EPYC).", "Our DFT code, r²SCAN single point with band energies (8 atoms, 5×5×5 k-mesh, bands at 4 k-points): 13 s on 4 vCPUs (AMD EPYC).", "Our DFT code, r²SCAN DFPT Γ-point phonons, permittivity and Born charges with their ground state (8 atoms, 128 k-points, further k-points of its own for the field's response): 43 s on 16 vCPUs (AMD EPYC).", "pydefect, finite-size charge corrections, 13 runs: 2 to 3 s each on 4 vCPUs, summing to 33 s.", "Its runs, timed or not, include those on the perfect crystal, and the semilocal search for the defect's structures."]}}